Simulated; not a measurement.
{"reaction": "HfF4(AsH3) → HfF4 + AsH3", "what": "Loss of AsH3 from (arsine)tetrafluorohafnium as a neutral molecule, in the gas", "ligands": {"AsH3": "arsine"}, "about": "Each species is calculated as one uncharged molecule in vacuum, in its lowest form found, whatever its form in a real solid, liquid or vapour. Molecules are chosen to fill series, and some have never been made.", "series": ["Loss of AsH3 from MF4(AsH3) as a neutral molecule, in the gas", "Loss of L from HfF4L as a neutral molecule, in the gas", "Loss of AsH3 from Hf(AsH3)Z4 as a neutral molecule, in the gas"], "method": {"program": "The DFT code, in Gaussian basis sets, with all electrons and scalar relativity (X2C).", "structures": "Shapes, conformers and spins were searched with the learned potential OrbMol-v2. The lowest few of each spin were then relaxed in PBE0-D3(BJ), which also gave the harmonic vibrations. That used x2c-TZVPPall on C and H, and the energies' basis on other atoms.", "energies": "Single points on those structures, each with a search for lower electronic states, in x2c-TZVPPall (quadruple zeta from K on) with added diffuse functions, and with no counterpoise correction. Open shells are unrestricted, and so is a singlet where that lowers it. Each species has the spin that is lowest in ωB97M-V, which is the main method. ωB97M(2) is a double hybrid.", "CCSD(T)": "On restricted Hartree–Fock orbitals, in x2c-TZVPPall, plus MP2's change on going to x2c-QZVPPall with added diffuse functions. Hf to Hg instead have cc-pwCVTZ-PP and cc-pwCVQZ-PP, with core potentials. The valence is correlated, with any shells just under it, and the rest is frozen. It isn't extrapolated to a complete basis.", "thermal_terms": "An ideal gas at 1 bar, of rigid rotors with PBE0-D3(BJ)'s unscaled harmonic vibrations. The entropy of modes under about 100 cm⁻¹ is damped by Grimme's formula. Only one conformer counts, so entropies and free energies of floppy molecules are rough. All the methods share these terms, and the spin–orbit shift.", "charges_and_bond_orders": "Intrinsic charges and spin populations come from the DFT code's own form of intrinsic atomic orbitals, and bond orders are Wiberg–Mayer indices in similar orbitals.", "spin_orbit_coupling": "Its shift is that of self-consistent two-component PBE0, in a triple-zeta basis with spin–orbit core potentials on heavy atoms. A light degenerate radical has its first-order lowering instead, and a free F, Cl or Br atom has its hydride's shift plus that lowering (an atom's from the DFT code's built-in PBE atom)."}, "check_against_measurements": "This reaction counts as unchecked, as the check had too few cases like it. On 25 measured binding enthalpies of neutral ligands (mostly CO on transition metals, and amines and ethers on group 13), ωB97M-V is off by a mean of 13 kJ/mol (12%), and misses the marks that were set beforehand.", "check_of_the_search": "Of 139 random reactions that were searched again, with 2.5 times the effort and other random starts, 0 of 263 species and 2 of 32 saddles came out over 4 kJ/mol lower. The largest fall in a barrier was 41 kJ/mol (13%). The reaction enthalpies moved by a mean of 0.1 kJ/mol (0.04%). That leaves out 1 whose repeat hadn't ended.", "products_less_reactants": {"enthalpy_at_298_K_kJ_per_mol": {"ωB97M-V": 30.3, "PBE0-D3(BJ)": 29.9, "r²SCAN-D4": 29.0, "ωB97M(2)": 33.6, "CCSD(T)": 29.9}, "agreement": "The 5 values agree on its sign. They span 5 kJ/mol, or 15% of ωB97M-V's.", "its_parts_kJ_per_mol": {"ωB97M-V electronic energy": 36.7, "spin–orbit shift": 0.0, "PBE0-D3(BJ) zero-point energy": -5.4, "heating to 298 K": -0.9}, "PBE0-D3(BJ)_entropy_at_298_K_J_per_mol_K": 123, "ωB97M-V_Gibbs_energy_at_1_bar_kJ_per_mol": {"298 K": -6, "500 K": -34, "700 K": -61}, "D3(BJ)_dispersion's_part_of_PBE0's_value_kJ_per_mol": 7.3}, "the_broken_bond_in_PBE0-D3(BJ)": {"ligand": "AsH3", "distances_Å": {"Hf–As": 3.067}, "bond_order": 0.27, "relaxed_force_constant_N_per_m": 29, "ligand's_intrinsic_charge_e": 0.15, "ligand's_Bader_charge_e": 0.09, "electronic_energy_to_part_the_unrelaxed_fragments_kJ_per_mol": 53, "their_relaxation_afterwards_kJ_per_mol": {"the rest": -13, "the ligand": -3}}, "ceilings_on_the_rate": {"method": "A rough ceiling, as no path was searched: the equilibrium constant, times the rate at which the two products would rejoin if every collision of hard spheres 5 Å across did so, and at most kT/h. A barrier to rejoining, a change of spin or the need to line up makes the real rate lower, perhaps by powers of ten. It's the forward rate alone, in the high-pressure limit, so a small molecule at a reactor's pressure can be far slower, and a surface far faster. The rates aren't checked against measurements, and an error of 10 kJ/mol changes one 8-fold at 300 °C. The methods share their entropies, whose error can be tenfold too, and isn't in the spread.", "200 °C": {"log10_of_the_rate_per_s": {"ωB97M-V": 13.0, "PBE0-D3(BJ)": 13.0, "r²SCAN-D4": 13.0, "ωB97M(2)": 12.7, "CCSD(T)": 13.0}, "spread_across_methods_in_powers_of_ten": 0.3, "at the cap that kT/h sets": ["ωB97M-V", "PBE0-D3(BJ)", "r²SCAN-D4", "CCSD(T)"]}, "300 °C": "In every method it's at the cap that kT/h sets, 10^13.1 per s, so the energies don't limit it.", "400 °C": "In every method it's at the cap that kT/h sets, 10^13.1 per s, so the energies don't limit it."}, "species": [{"species": "HfF4(AsH3)", "name": "(arsine)tetrafluorohafnium", "formula": "H3AsF4Hf", "spin": "singlet", "starts_relaxed": {"by the learned potential": 32, "by DFT, until clearly higher": 5}, "in_PBE0-D3(BJ)": {"bonds_to_the_centre": [{"ligand": "F", "count": 3, "distances_Å": {"Hf–F": 1.903}, "bond_order": 0.81, "relaxed_force_constant_N_per_m": 391, "ligand's_intrinsic_charge_e": -0.51}, {"ligand": "F", "count": 1, "distances_Å": {"Hf–F": 1.892}, "bond_order": 0.83, "relaxed_force_constant_N_per_m": 420, "ligand's_intrinsic_charge_e": -0.49}, {"ligand": "AsH3", "count": 1, "distances_Å": {"Hf–As": 3.067}, "bond_order": 0.27, "relaxed_force_constant_N_per_m": 29, "ligand's_intrinsic_charge_e": 0.15}], "angles_degrees": {"As–Hf–F": [78, 180], "F–Hf–F": [102, 116]}, "centre's_charge_e": {"intrinsic": 1.88, "Bader": 2.79}, "dipole_moment_D": 3.83, "highest_filled_level_eV": -9.06, "orbital_gap_eV": 8.2, "zero_point_energy_kJ_per_mol": 83.7, "entropy_at_298_K_J_per_mol_K": 427, "strongest_harmonic_infrared_bands_[cm⁻¹,km/mol]": [[183, 102], [636, 428], [662, 63], [2262, 56], [2282, 78]], "atoms_Å": "Hf 0.000 0.000 0.000; F 1.188 -1.297 -0.725; F -0.343 1.511 -1.104; F -1.659 -0.910 -0.040; F 0.213 0.366 1.855; As 2.689 1.475 0.065; H 2.782 2.881 0.592; H 3.847 0.928 0.855; H 3.460 1.724 -1.202"}}, {"species": "HfF4", "name": "hafnium tetrafluoride", "formula": "F4Hf", "spin": "singlet", "starts_relaxed": {"by the learned potential": 16, "by DFT, until clearly higher": 3}, "in_PBE0-D3(BJ)": {"bonds_to_the_centre": [{"ligand": "F", "count": 4, "distances_Å": {"Hf–F": 1.887}, "bond_order": 0.84, "relaxed_force_constant_N_per_m": 435, "ligand's_intrinsic_charge_e": -0.5}], "angles_degrees": {"F–Hf–F": [109, 110]}, "centre's_charge_e": {"intrinsic": 1.99, "Bader": 2.82}, "dipole_moment_D": 0.0, "highest_filled_level_eV": -12.18, "orbital_gap_eV": 11.22, "zero_point_energy_kJ_per_mol": 21.0, "entropy_at_298_K_J_per_mol_K": 327, "strongest_harmonic_infrared_bands_[cm⁻¹,km/mol]": [[166, 71], [661, 463]], "atoms_Å": "Hf 0.000 0.000 0.000; F 1.370 -1.040 -0.776; F 0.581 1.788 0.159; F -0.416 -0.680 1.710; F -1.536 -0.066 -1.095"}}, {"species": "AsH3", "name": "arsine", "formula": "H3As", "smiles": "[AsH3]", "spin": "singlet"}], "run_times": ["search over shapes, conformers and spins, with the learned potential OrbMol-v2, 3 runs (4 to 9 atoms): 18 to 54 s each on 4 vCPUs (AMD EPYC).", "PBE0-D3(BJ) relaxations and vibrations, in the DFT code (9 atoms): 901 s on 8 vCPUs (AMD EPYC).", "single points in four functionals, with PBE0's charges and bond orders, in the DFT code (9 atoms): 103 s on 8 vCPUs (AMD EPYC).", "PBE0-D3(BJ) relaxations and vibrations, in the DFT code, 2 runs (4 to 5 atoms): 25 to 334 s each on 4 vCPUs (AMD EPYC).", "single points in four functionals, with PBE0's charges and bond orders, in the DFT code, 2 runs (4 to 5 atoms): 11 to 33 s each on 4 vCPUs (AMD EPYC).", "PBE0 single points without and with spin–orbit coupling, in the DFT code, 3 runs (4 to 9 atoms): 3 to 14 s each on 4 vCPUs (AMD EPYC).", "CCSD(T) in a triple-zeta basis, and MP2 in a quadruple-zeta one, in the DFT code (9 atoms): 143 s on 16 vCPUs (AMD EPYC).", "CCSD(T) in a triple-zeta basis, and MP2 in a quadruple-zeta one, in the DFT code (5 atoms): 28 s on 8 vCPUs (AMD EPYC).", "CCSD(T) in a triple-zeta basis, and MP2 in a quadruple-zeta one, in the DFT code (4 atoms): 5 s on 4 vCPUs (AMD EPYC).", "PBE0-D3(BJ) single points of the two unrelaxed fragments, in the DFT code (5 atoms): 14 s on 4 vCPUs (AMD EPYC)."]}